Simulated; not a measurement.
{"formula": "MnAl2O4", "space_group": "Fd-3m", "property": "magnetic ordering temperature, exchange couplings and magnons", "method": {"name": "r²SCAN linear response, with a classical Monte Carlo", "program": "The DFT code and UppASD 6.0.2", "known_error": "On insulators it came within a fifth of the measured ordering temperature for 10 of 16 in our first test, but within a quarter for only 3 of 11 in a second, where it gave 0.5 to 5 times the measured one."}, "notes": ["The spins are turned slightly, with all the electrons free to relax, and the energy is mapped on E = −Σ J e·e over pairs of unit vectors, so a positive J favours parallel spins.", "The magnons are from linear spin-wave theory without anisotropy.", "The response is on a k-mesh of 125 points, with 152 empty bands and a smearing of 0.05 eV.", "The response leaves out the U with which the crystal was relaxed.", "The Curie–Weiss temperature is much rougher than an ordering temperature, and can have the wrong sign where couplings compete.", "A coupling's neighbours are the number of such pairs that an atom of its first site has, on average.", "With the same couplings, quantum spins S would have mean-field and Curie–Weiss temperatures (S + 1)/S times as large as these classical ones.", "For Cr, Mn, Fe and Ni, r²SCAN's couplings are about 1.1 to 1.7 times too strong (judging by Alaei et al., arXiv:2504.15764). Classical spins order too low, which partly hides that in the temperature.", "The remaining notes are on the crystal's structure and ground state.", "In our tests on oxides of divalent Mn or Ni, the gap in r²SCAN with a U was mostly too narrow, by up to 1.8 eV.", "r²SCAN+U can choose the wrong magnetic order, or give one to a crystal that really has none."], "values": {"neel_temperature_K": 70, "mean_field_temperature_K": 121, "curie_weiss_temperature_K": -158, "model_keeps_the_order": true, "magnon_bandwidth_meV": 12, "fastest_magnon_speed_km_per_s": 3.7, "mean_spins_with_what_they_induce_μB": {"Mn": 4.97}, "chief_couplings": [{"pair": "Mn–Mn", "distance_Å": 3.55, "neighbours": 4, "spins": "opposed", "J_meV": -8.9}, {"pair": "Mn–Mn", "distance_Å": 5.8, "neighbours": 12, "spins": "parallel", "J_meV": -0.4}, {"pair": "Mn–Mn", "distance_Å": 6.81, "neighbours": 12, "spins": "opposed", "J_meV": -0.05}]}, "measured": ["The measured magnetic order is antiferromagnetic, in a collinear Néel pattern, at 8 K, by elastic neutron scattering, on a single crystal (MacDougall et al., arXiv:1607.05309, 2016).", "The measured Néel temperature is 40 K, by polarised neutron diffraction, on a polycrystal (Nair et al., arXiv:1405.4694, 2014).", "The measured Weiss temperature is −139 K, by SQUID magnetometry, on a single crystal (MacDougall et al., arXiv:1607.05309, 2016).", "A real order can be non-collinear, or repeat over a longer distance than any of the few arrangements that are calculated.", "A measured Weiss temperature is the intercept of a fit, and depends on the range that is fitted and on the crystal field as well as on the exchange.", "Measured: Curie-Weiss temperature -158 K (spinel).", "Measured: Curie-Weiss temperature -143 K (spinel).", "Measured: Curie-Weiss temperature -156 K (cubic).", "Measured: Néel temperature 40 K (spinel, 6% Mn on B site)."], "structure": {"origin_choice": 2, "cell": {"a": 8.209}, "sites": [["Mn", "8a", 0.125, 0.125, 0.125], ["Al", "16d", 0.5, 0.5, 0.5], ["O", "32e", 0.2665, 0.2665, 0.2665]], "relaxed_in": "r²SCAN+U (U = 1.7 eV on Mn)", "starting_structure": "a calculated one from the Materials Project"}, "ground_state": {"method": "r²SCAN+U", "program": "dft", "energy_above_hull_meV_per_atom": 0, "magnetic_order": "antiferromagnetic"}, "notes_on_the_results": {"notes": ["In this calculation it is an insulator.", "All of one atom's couplings add up to: Mn +31.2 meV. In such a sum each counts as positive where it favours this order. The model fades them out between 7 and 14 Å, and each sum is of the faded ones, though the chief couplings are given whole. In the model, parallel spins lie 36 meV per spin above this order, with the structure held.", "In the model this order is stable against every small turn, so no spiral, canting or other order lies lower."]}, "run_times": {"this_property": ["r²SCAN single point (14 atoms, 5×5×5 k-mesh, spin-polarised, light settings): 4 s on 4 vCPUs (AMD EPYC).", "r²SCAN single point with exchange couplings (14 atoms, 5×5×5 k-mesh, spin-polarised): 64 s on 4 vCPUs (AMD EPYC).", "UppASD, classical Heisenberg Monte Carlo temperature scan with the model's ground state and spin waves (2 spins and 158 couplings per cell, supercells of some thousands of spins): 19 s on 16 vCPUs (AMD EPYC).", "Together these used 9.6 vCPU-minutes."]}}